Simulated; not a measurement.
{"formula": "Ti2PtZn2", "space_group": "I4/mmm", "property": "electric field gradients and quadrupole couplings", "method": {"name": "r²SCAN", "program": "dft", "known_error": "These runs use the DFT code's usual PAW data, as the ground state did."}, "notes": ["The gradients are for atoms at rest. Vzz is the tensor's principal value of largest size. A coupling is the size of eQVzz/h, for the isotope's tabulated quadrupole moment Q (Stone, IAEA, INDC(NDS)-0833, 2021).", "Spin–orbit coupling is left out, which can move the gradients at and beside Pt. In our tests it moved some heavy elements' by next to nothing, and Bi's in Bi₂Se₃ by over half.", "We haven't compared a gradient at Pt with measurement, so the known error doesn't cover it.", "The gradients are those of the magnetic state, whose order, uneven filling of the orbitals or slight distortion can give a site a gradient or an asymmetry that the structure's symmetry forbids. Where it makes a site's atoms differ, the largest is given. An NQR line leaves out the hyperfine field of that order, which would split it.", "The remaining notes are on the crystal's structure and ground state.", "r²SCAN can give a metal moments that are too large, or that the real one lacks, and can choose the wrong order."], "caution": "Some of these results are doubtful; see the notes after them.", "values": {"sites": {"Ti": {"Vzz_1e21_V_per_m2": 1.58, "asymmetry": 0.0, "isotope": "49Ti", "quadrupole_coupling_size_MHz": 9.43, "highest_NQR_line_MHz": 2.02}, "Pt": {"Vzz_1e21_V_per_m2": -12.8, "asymmetry": 0.0, "Vzz_axis": "along c"}, "Zn": {"Vzz_1e21_V_per_m2": -1.55, "asymmetry": 0.0, "isotope": "67Zn", "quadrupole_coupling_size_MHz": 4.57, "highest_NQR_line_MHz": 1.37}}}, "structure": {"cell": {"a": 2.823, "c": 18.954}, "sites": [["Ti", "4e", 0, 0, 0.3988], ["Pt", "2a", 0, 0, 0], ["Zn", "4e", 0, 0, 0.2042]], "relaxed_in": "r²SCAN", "starting_structure": "a calculated one from the Alexandria database"}, "ground_state": {"method": "r²SCAN", "program": "dft", "energy_above_hull_meV_per_atom": 73, "magnetic_order": "antiferromagnetic"}, "notes_on_the_results": {"notes": ["By Löwdin's projections in the DFT code, Pt's d orbitals hold 8.90 electrons, and dxy + dx²−y² − (dxz + dyz)/2 − dz² is −0.01, with z along the axis of Vzz. These counts move charge from anions to cations, so they compare only between sites with like neighbours, and to about 0.03 electron. A positive imbalance makes Vzz more positive, but uneven p orbitals, which aren't counted, often outweigh it.", "The gradient at Pt is what is left of large parts that cancel.", "At Ti and Zn, a coarser mesh of k-points may change the gradient by up to a quarter, or by 0.04 × 10²¹ V/m² where it is small."]}, "run_times": {"this_property": ["r²SCAN single point with electric field gradients (5 atoms, 5,400 k-points, spin-polarised): 3.1 min on 4 vCPUs (Intel Xeon).", "r²SCAN single point with electric field gradients on a coarser k-mesh as a check (5 atoms, 2,592 k-points, spin-polarised): 1.7 min on 4 vCPUs (Intel Xeon).", "r²SCAN single point (5 atoms, 1,152 k-points, spin-polarised): 1.9 min on 4 vCPUs (Intel Xeon).", "Together these used 27 vCPU-minutes."]}}